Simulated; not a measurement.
{"formula": "C15H14FNO2", "space_group": "C2", "property": "effective masses", "method": {"name": "r²SCAN+rVV10 without spin–orbit coupling or phonons, as the bare bands' conductivity masses, averaged over each edge's carriers at 300 K", "program": "The DFT code and BoltzTraP2 26.3.1"}, "notes": ["A carrier's mass is the harmonic mean over directions.", "The distance to the next band is the least at one k-point, among the states within 0.1 eV of the edge.", "A density-of-states mass gives the effective density of states at 300 K, and can lie under the conductivity mass where a band isn't parabolic.", "Values are capped at 50 mₑ. A heavier mass is only rough, and the interpolation's noise can make it far too light.", "Coordinates of k are in the reciprocal axes of the conventional cell.", "The remaining notes are on the crystal's structure and ground state.", "In a crystal of molecules, the gap in r²SCAN+rVV10 was typically 35 to 45% narrower than by G₀W₀ in our tests."], "structure": {"cell": {"a": 19.687, "b": 5.386, "c": 12.637, "beta": 116.29}, "sites": [["C", "4c", 0.017, 0, 0.2757], ["C", "4c", 0.04, 0.049, 0.3959], ["C", "4c", 0.0342, 0.1669, 0.8138], ["C", "4c", 0.0454, 0.7906, 0.2415], ["C", "4c", 0.0902, 0.8917, 0.4807], ["C", "4c", 0.1009, 0.6426, 0.3292], ["C", "4c", 0.1119, 0.2903, 0.0093], ["C", "4c", 0.1212, 0.6901, 0.4474], ["C", "4c", 0.1793, 0.4669, 0.7464], ["C", "4c", 0.1771, 0.6852, 0.8023], ["C", "4c", 0.1858, 0.1688, 0.0907], ["C", "4c", 0.1863, 0.9437, 0.146], ["C", "4c", 0.193, 0.3282, 0.3755], ["C", "4c", 0.2461, 0.3415, 0.7716], ["C", "4c", 0.2545, 0.2845, 0.1152], ["H", "4c", 0.0163, 0.8622, 0.919], ["H", "4c", 0.0178, 0.2116, 0.4204], ["H", "4c", 0.0486, 0.3407, 0.7836], ["H", "4c", 0.084, 0.3593, 0.0621], ["H", "4c", 0.1064, 0.9249, 0.5733], ["H", "4c", 0.1226, 0.4515, 0.9657], ["H", "4c", 0.1233, 0.775, 0.7814], ["H", "4c", 0.1335, 0.849, 0.1263], ["H", "4c", 0.1611, 0.5695, 0.5146], ["H", "4c", 0.1751, 0.2163, 0.4309], ["H", "4c", 0.2137, 0.2075, 0.3274], ["H", "4c", 0.2378, 0.4563, 0.431], ["H", "4c", 0.2451, 0.1687, 0.7271], ["H", "4c", 0.2549, 0.4557, 0.0703], ["O", "4c", 0.0226, 0.7305, 0.1281], ["O", "4c", 0.1306, 0.4597, 0.2885], ["N", "4c", 0.0613, 0.1147, 0.9239], ["F", "4c", 0.1136, 0.3713, 0.6635]], "relaxed_in": "r²SCAN+rVV10", "starting_structure": "a measured one from the Crystallography Open Database"}, "values": {"electron_mass_mₑ": 4.3, "electron_masses_by_direction_mₑ": {"at 6° from the normal to the ab plane": 3.2, "along b": 3.7, "at 6° from a": 8.9}, "electron_density_of_states_mass_mₑ": 3.6, "effective_density_of_conduction_states_at_300_K_per_cm3": 1.7e+20, "conduction_bottom_at": "zone-boundary point k = (1, 0, 0)", "distance_to_the_next_conduction_band_eV": 0.01, "hole_mass_mₑ": 7.7, "hole_masses_by_direction_mₑ": {"along b": 2.6, "at 9° from [10−1]": "over 50", "at 18° from [101]": "over 50"}, "hole_density_of_states_mass_mₑ": 8.3, "effective_density_of_valence_states_at_300_K_per_cm3": 6e+20, "valence_top_at": "zone-boundary point k = (0.5, 0.5, 0)", "distance_to_the_next_valence_band_eV": 0.15}, "ground_state": {"method": "r²SCAN+rVV10", "program": "dft", "energy_above_hull_meV_per_atom": 245, "magnetic_order": "none"}, "notes_on_the_results": {"notes": ["Holes, whose edge lies at the zone-boundary point k = (0.5, 0.5, 0): 2.58 mₑ along b, 430 at 9° from [10−1] and 1100 at 18° from [101], with a harmonic mean of 7.67. Their density-of-states mass, with all bands and valleys, is 8.31 mₑ. At the edge's own wavevector, the next band lies 0.17 eV lower. Among the states within 0.1 eV of the edge, that vertical distance falls to about 0.15 eV.", "The remaining notes are on the crystal's structure and ground state.", "Its volume ends 8% smaller than in the measured structure from which it began. The calculation leaves out thermal and zero-point expansion."], "on_the_method": {"known_error": "We have no test on crystals of molecules or on bands as narrow as its electrons' and holes', whose masses depend strongly on the functional, and whose real carriers often hop as small polarons."}}, "run_times": {"this_property": ["r²SCAN+rVV10 single point with band energies, 6 runs (66 atoms, 24 k-points): from 11 s (bands at 1 k-point) to 1.9 min (bands at 320 k-points) on 16 vCPUs (AMD EPYC), summing to 6.1 min.", "BoltzTraP2, band interpolation and Boltzmann transport (66 atoms, 4 bands, 281 irreducible k-points): 3 s on 4 vCPUs (AMD EPYC).", "Together these used 97 vCPU-minutes."]}}